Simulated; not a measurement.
{"property": "adsorption energy", "adsorbate": "W(CO)6", "adsorbate_name": "hexacarbonyltungsten", "adsorbate_formula": "C6O6W", "surface": "bare rutile SnO₂(110)", "series": ["Adsorption of compounds of W on bare rutile SnO₂(110), changing the ligands", "Adsorption of W(CO)6 on bare oxides, changing the oxide", "Adsorption of W(CO)6 on rutile SnO₂(110), changing how the surface is ended"], "definition": "The energy of the slab with one adsorbate, less those of the relaxed clean slab and the free adsorbate, so that a negative one means binding. It has no zero-point, thermal or spin–orbit term.", "method": "Plane-wave PAW DFT, with a dipole correction and Gaussian smearing of 0.01 eV, extrapolated to none. r²SCAN+rVV10 relaxed the slabs at a cutoff of 570 eV with the Γ point. rev-vdW-DF2, RPBE-D3, HSE06-D3 and ωB97M-V are self-consistent single points on those structures, at 510 eV (570 for ωB97M-V). D3 is the dftd3 library's, with zero damping for RPBE and Becke–Johnson damping for HSE06. The free adsorbate is in a box, at Γ, relaxed from a conformer that the learned potential OrbMol chose. The DFT code's cutoffs are the middle of a smooth edge, and its single points have its search for lower electronic states. The slab's runs have no spin, and that with the adsorbate was tested for a magnetic state. Another of this case's structures may have a partly filled band, so this one and the clean slab also had single points with a Γ-centred 3×3 mesh. Those move its energy in r²SCAN+rVV10 only by 0.00 eV, and the first mesh's values are kept. The lowest few structures were ranked again on the denser mesh, which gives the other relaxed structures' energies.", "slab": "The slab was cut from the bulk crystal, with 4 trilayers, of which the lowest 2 are held. Its back is bare and relaxed. Its cell has 96 O and 48 Sn, and one adsorbate on one side, which is 0.78 per nm².", "search": "The learned potential PET-MAD with D3 and another learned potential proposed poses from 240 starts and 64 further moves. DFT took a few steps in 10 trials, and went on to relax 2. The search was for the whole molecule, and didn't look for its reactions, whose products may lie much lower. Starts were put in contact, so a barrier may lie between the gas and a structure here.", "known_errors": "Against 25 measured energies of small molecules on bare MgO, TiO₂ and ZnO, r²SCAN+rVV10 passed our check. It missed them by 0.12 eV on average (20% of their mean), always binding too strongly, and changes between like cases by 0.08 eV (23%). The other methods' errors in the energies were 9% in rev-vdW-DF2, 17% in RPBE-D3, 24% in HSE06-D3 and 19% in ωB97M-V. None of those adsorbates had W, so this case counts as unchecked. In 76 adsorptions of molecules on silicon and, less often, its oxide and nitride, mostly weak ones, the mean differences from our values corrected to CCSD(T) were 8% (0.05 eV) for r²SCAN+rVV10, 10% for rev-vdW-DF2, 12% for ωB97M-V, 15% for RPBE-D3 and 17% for HSE06-D3. In 70 random cases, two searches that were at least as thorough as this one differed by over 0.05 eV in five (by up to 1.2 eV, or about 50%), and in a sixth only one of them found a minimum with the molecule whole. So a lower structure is missed in a few per cent or more. In 25 cases, 1.3 to 2 times the area moved the energy by 0.02 eV on average (1%), and 0.19 at most. In 27 cases on nine crystalline faces, a slab half as thick again moved it by 0.01 eV on average (1%) and 0.08 at most, but on rutile TiO₂(110) the thickness moved it by up to 0.3 eV (12%).", "notes": ["Binding on this face changes with the number of layers. On the bare slab, split water is bound about 0.1 eV (6%) more weakly than with five or six."], "adsorption_energy_eV": {"r²SCAN+rVV10": -1.16, "rev-vdW-DF2": -0.79, "RPBE-D3": -0.63, "HSE06-D3": -1.19, "ωB97M-V": -1.27}, "agreement": "The 5 functionals agree on the sign. They span 0.64 eV, or 55% of r²SCAN+rVV10's value.", "log10_of_the_desorption_rate_per_s": {"about": "Only an estimate, which takes the binding energy for the barrier. Its prefactor of 1e16 per second is assumed, and could be off by two or three powers of ten. Each 0.1 eV of error in the energy is about another, and r²SCAN+rVV10 mostly binds too strongly, so the true rate is probably higher, and may lie outside the range. A reaction may come first.", "150 °C": {"r²SCAN+rVV10": 2, "range_over_the_functionals": [1, 8]}, "300 °C": {"r²SCAN+rVV10": 6, "range_over_the_functionals": [5, 10]}}, "in_r²SCAN+rVV10": {"geometry": {"about": "A bond here is a distance within 0.4 Å of the sum of two covalent radii, or 0.3 Å with H, and a partial one within about 0.7 Å.", "binding": "Its O is near enough to the surface's Sn for a long or partial bond.", "bonds_to_the_surface": {"adsorbate O (which had bonds to 1 C) to surface Sn (which had bonds to 5 O)": {"ang": [2.46], "bond_index_ICOBI": [0.16]}}, "height_of_its_lowest_O_over_the_outermost_O_ang": 0.9, "its_most_changed_bonds_free_and_adsorbed_ang": {"W–C": [[2.048, 2.002], [2.048, 2.002], [2.048, 2.082], [2.048, 2.074]], "C–O": [[1.142, 1.159], [1.142, 1.159], [1.142, 1.135], [1.142, 1.138]]}, "largest_move_in_the_slab_but_for_H_ang": {"O": 0.1}, "shortest_distance_to_its_periodic_images_ang": 7.76}, "parts_of_the_energy_eV": {"straining_the_slab": 0.08, "straining_the_adsorbate": 0.17, "joining_the_two_in_those_shapes": -1.41}, "rVV10's_term_within_the_whole_eV": -0.51, "bader_charges_e": {"net_on_the_adsorbate's_atoms": 0.04, "at_its_closest_bonds_before_and_after": {"adsorbate O (which had bonds to 1 C)": [-1.17, -1.24], "surface Sn (which had bonds to 5 O)": [2.53, 2.58]}}, "dipole_of_the_free_adsorbate_debye": 0.0, "shift_of_the_vacuum_level_on_adsorption_eV": -1.06, "other_relaxed_structures": [{"binding": "Its W is bonded to 1 O of the surface; 1 of its C is bonded to 1 O of the surface; 1 of its O is bonded to 1 Sn of the surface.", "closest_bonds": ["adsorbate W (which had bonds to 6 C) to surface O (which had bonds to 2 Sn), 2.13 Å", "adsorbate C (which had bonds to 1 O and 1 W) to surface O (which had bonds to 2 Sn), 1.32 Å"], "energy_from_the_same_zero_eV": -0.64}], "structure": {"about": "In Å, from the slab's nearest atom, with z along the outward normal.", "cell_ang": [[11.709, 0.0, 0.0], [4.018, 10.997, 0.0], [0.0, 0.0, 34.0]], "adsorbate": ["W 0.55 2.01 4.69", "C -0.58 3.63 4.03", "O -1.21 4.54 3.81", "C -1.02 1.58 5.98", "O -1.89 1.30 6.65", "C 1.50 3.34 5.98", "O 2.06 4.06 6.66", "C -0.12 0.75 3.29", "O -0.33 0.00 2.43", "C 1.97 2.21 3.29", "O 2.75 2.15 2.43", "C 1.62 0.49 5.54", "O 2.21 -0.36 6.03"], "nearest_atoms_of_the_slab": ["Sn 0.00 0.00 0.00", "Sn 2.64 1.84 0.00", "O -2.04 0.10 0.15", "O 3.24 3.80 0.15", "O -0.60 -1.95 0.23", "O 4.67 1.74 0.23", "O 0.74 4.54 1.52", "O -1.88 2.71 1.52", "O 0.60 1.95 0.20", "O 2.03 -0.10 0.26", "Sn -0.60 3.66 0.33", "O 1.92 -2.74 1.54", "O 4.55 -0.90 1.54", "O -1.81 5.40 0.27", "Sn -2.62 -1.84 -0.06", "Sn 5.26 3.67 -0.06"]}}, "orbital_levels_from_the_vacuum_eV": {"about": "A thin slab's edges differ from a thick crystal's, and may be those of either face. An empty level within 1.2 eV of the vacuum is left out.", "r²SCAN+rVV10": {"clean_slab_over_the_whole_zone": {"highest_filled": -7.83, "lowest_empty": -6.4}, "free_adsorbate": {"highest_filled": -6.6, "lowest_empty": -2.74}, "with_the_adsorbate_on_the_mesh": {"highest_filled": -6.72, "lowest_empty": -5.31, "shares_of_those_on_the_adsorbate": [0.92, 0.01]}}, "HSE06": {"clean_slab_over_the_whole_zone": {"highest_filled": -8.64, "lowest_empty": -6.22}, "free_adsorbate": {"highest_filled": -6.92, "lowest_empty": -2.38}, "with_the_adsorbate_on_the_mesh": {"highest_filled": -7.04, "lowest_empty": -5.14, "shares_of_those_on_the_adsorbate": [0.98, 0.01]}}}, "runs_below": "They are those on the slab with its adsorbate, and any that ran out of memory. The references' had like inputs, and are left out with their warnings. The first steps were stopped after six on purpose, which the DFT code can call a failure.", "run_times": ["relaxations with a learned potential, and not DFT (157 atoms): 53 s on one shared H100.", "search for poses with the learned potential PET-MAD-S 1.6.0 and D3 (157 atoms): 1,630 s on 16 vCPUs (Intel Xeon).", "r²SCAN+rVV10 first steps from several poses in the DFT code, 3 runs (157 atoms): 391 to 1,263 s each on 8 vCPUs (AMD EPYC, Intel Xeon).", "r²SCAN+rVV10 relaxation, 2 runs (157 atoms): 396 to 727 s each on 8 vCPUs (Intel Xeon).", "run in the DFT code that needed more memory, 5 runs: 191 to 1,073 s each on 8 vCPUs (AMD EPYC, Intel Xeon).", "r²SCAN+rVV10 single point, 5 runs (157 atoms): 276 to 759 s each on 16 vCPUs (Intel Xeon).", "rev-vdW-DF2 and RPBE single points, 2 runs (157 atoms): 78 to 84 s each on 8 vCPUs (AMD EPYC).", "HSE06 single point, 2 runs (157 atoms): 654 to 677 s each on 8 vCPUs (AMD EPYC).", "ωB97M-V single point, 2 runs (157 atoms): 1,397 to 1,924 s each on 16 vCPUs (Intel Xeon).", "rev-vdW-DF2 single point (157 atoms): 156 s on 16 vCPUs (Intel Xeon).", "RPBE single point (157 atoms): 89 s on 16 vCPUs (AMD EPYC)."]}